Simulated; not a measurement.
{"formula": "Hg2PuCl8", "space_group": "P-1", "property": "electric field gradients and quadrupole couplings", "method": {"name": "r²SCAN+rVV10", "program": "dft", "known_error": "These runs use the DFT code's usual PAW data, as the ground state did."}, "notes": ["The gradients are for atoms at rest. Vzz is the tensor's principal value of largest size. A coupling is the size of eQVzz/h, for the isotope's tabulated quadrupole moment Q (Stone, IAEA, INDC(NDS)-0833, 2021). A site's number counts its element's sites in the structure's order.", "Spin–orbit coupling is left out, which can move the gradients at and beside Hg and Pu. In our tests it moved some heavy elements' by next to nothing, and Bi's in Bi₂Se₃ by over half.", "We haven't compared a gradient at Hg with measurement, so the known error doesn't cover it.", "The gradients are those of the magnetic state, whose order, uneven filling of the orbitals or slight distortion can give a site a gradient or an asymmetry that the structure's symmetry forbids. Where it makes a site's atoms differ, the largest is given. An NQR line leaves out the hyperfine field of that order, which would split it.", "The remaining notes are on the crystal's structure and ground state.", "A partly filled 5f shell has several states in r²SCAN, and a calculation can end in one that is up to 0.1 eV per atom above the lowest, with another gap and another ranking of the magnetic orders.", "r²SCAN puts the filled 5f levels of plutonium too high and the empty ones too low, so the real gap may be much wider than r²SCAN's, as it was by 1.5 to 2 eV in our tests of three dioxides.", "r²SCAN+rVV10 can choose the wrong magnetic order, or give one to a crystal that really has none."], "caution": "Some of these results are doubtful; see the notes after them.", "values": {"sites": {"Hg": {"Vzz_1e21_V_per_m2": -35.3, "asymmetry": 0.36, "Vzz_axis": "towards a neighbouring Cl", "isotope": "201Hg", "quadrupole_coupling_size_MHz": 330, "highest_NQR_line_MHz": 169}, "Pu": {"Vzz_1e21_V_per_m2": null}, "Cl1": {"Vzz_1e21_V_per_m2": 6.32, "asymmetry": 0.45, "isotope": "35Cl", "quadrupole_coupling_size_MHz": 12.5, "highest_NQR_line_MHz": 6.45}, "Cl2": {"Vzz_1e21_V_per_m2": 6.73, "asymmetry": 0.43, "isotope": "35Cl", "quadrupole_coupling_size_MHz": 13.3, "highest_NQR_line_MHz": 6.85}, "Cl3": {"Vzz_1e21_V_per_m2": 18.0, "asymmetry": 0.69, "isotope": "35Cl", "quadrupole_coupling_size_MHz": 35.6, "highest_NQR_line_MHz": 19.1}, "Cl4": {"Vzz_1e21_V_per_m2": 15.4, "asymmetry": 0.51, "isotope": "35Cl", "quadrupole_coupling_size_MHz": 30.4, "highest_NQR_line_MHz": 15.8}}}, "structure": {"cell": {"a": 7, "b": 6.619, "c": 7.406, "alpha": 92.5, "beta": 99.06, "gamma": 116.08}, "sites": [["Hg", "2i", 0.5026, 0.218, 0.6569], ["Pu", "1a", 0, 0, 0], ["Cl", "2i", 0.2383, 0.2635, 0.2976], ["Cl", "2i", 0.2384, 0.795, 0.0143], ["Cl", "2i", 0.2434, 0.769, 0.5297], ["Cl", "2i", 0.2653, 0.309, 0.815]], "relaxed_in": "r²SCAN+rVV10", "starting_structure": "a calculated one from the Alexandria database"}, "ground_state": {"method": "r²SCAN+rVV10", "program": "dft", "energy_above_hull_meV_per_atom": 48, "magnetic_order": "ferromagnetic", "kind_of_order_is_decided_in_this_method": false}, "notes_on_the_results": {"notes": ["In 10²¹ V/m², Vzz comes out as +25.5 (asymmetry 0.92) at Pu. That isn't given as a value, since the f shell may be partly filled, and this calculation can't be relied on for which of its orbitals are filled.", "Where the asymmetry is near 1, Vzz's sign and axis say little.", "The remaining notes are on the crystal's structure and ground state.", "The ground state's moments on plutonium are the spins alone, without the orbital moments that spin–orbit coupling brings. The real moments on plutonium, and their order, may be quite different, or they may vanish.", "The magnetic order is undecided, since the lowest states are too close to rank with confidence."]}, "run_times": {"this_property": ["r²SCAN+rVV10 single point with electric field gradients (11 atoms, 160 k-points, spin-polarised): 57 s on 16 vCPUs (Intel Xeon)."]}}